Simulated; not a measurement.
{"material": "amorphous As₂₃S₇₇", "nominal_atomic_percent": {"As": 23.0, "S": 77.0}, "how_its_cells_were_made": "A learned potential (a NEP) cooled 6 melts of about 100 atoms (starting temperature 1200 K) at 0.7 K/ps, under 0.3 GPa, and another, PET-MAD, annealed them. VASP, in r²SCAN+rVV10 without spin, then relaxed each glass's atoms and volume at 0 K. The melts were cooled under a load, which was chosen to bring six trial glasses near their measured densities. So fast a quench leaves more disorder than a real glass has, and the composition may really crystallise or unmix.", "cell": "Number 3 of 6. One cell's values scatter about the glass's.", "atoms_in_the_cell": {"As": 22, "S": 75}, "structure": {"method": "A learned potential's quench, last relaxed in r²SCAN+rVV10 by our DFT code.", "cubic_cell_side_angstrom": 13.715, "positions_angstrom": {"As": [[11.44, 13.16, 6.24], [11.15, 8.97, 10.22], [9.54, 2.18, 8.15], [1.16, 3.53, 11.53], [13.06, 2.1, 8.38], [0.33, 11.18, 1.5], [5.49, 7.12, 0.93], [10.64, 7.63, 7.08], [5.88, 12.76, 11.76], [6.69, 10.39, 3.71], [11.24, 12.99, 2.96], [2.77, 12.08, 9.79], [1.03, 4.02, 3.23], [5.62, 4.47, 6.3], [10.53, 7.69, 1.7], [4.55, 9.24, 11.88], [6.36, 3.07, 2.66], [0.96, 13.3, 12.61], [6.85, 12.16, 6.74], [4.23, 6.35, 4.11], [2.47, 1.05, 5.05], [9.74, 4.4, 2.51]], "S": [[9.53, 1.19, 0.75], [11.37, 3.09, 7.25], [5.89, 4.37, 9.48], [7.72, 4.34, 1.42], [7.15, 0.94, 11.84], [5.69, 9.53, 5.64], [5.03, 0.72, 8.7], [10.15, 6.46, 12.19], [0.36, 8.92, 1.84], [11.15, 0.91, 4.54], [13.16, 5.83, 1.02], [2.83, 3.77, 13.01], [7.17, 12.07, 9.98], [2.66, 4.02, 9.89], [0.75, 12.91, 10.41], [4.14, 5.6, 1.92], [1.36, 8.84, 4.98], [7.98, 2.04, 3.99], [5.95, 2.06, 13.06], [6.86, 11.47, 13.35], [13.58, 5.97, 5.86], [11.66, 10.5, 8.62], [6.16, 1.22, 1.23], [12.19, 11.1, 12.26], [3.52, 13.09, 2.33], [13.34, 0.13, 7.26], [10.23, 9.94, 7.29], [0.8, 6.45, 13.31], [4.29, 0.62, 3.81], [5.11, 5.72, 8.19], [9.01, 7.14, 13.7], [5.54, 6.09, 12.63], [0.91, 1.78, 3.56], [6.38, 5.97, 4.78], [8.77, 11.25, 12.56], [11.86, 7.23, 8.9], [3.95, 8.75, 0.27], [9.0, 3.7, 4.56], [3.29, 8.89, 8.92], [11.93, 10.71, 0.51], [8.45, 7.39, 7.69], [7.96, 4.88, 9.64], [11.36, 3.5, 11.03], [1.38, 4.74, 8.47], [0.97, 3.17, 7.2], [3.06, 0.51, 12.73], [1.59, 11.23, 13.35], [10.28, 1.87, 10.35], [3.09, 0.13, 8.34], [1.93, 8.37, 3.01], [13.27, 7.95, 5.25], [12.9, 4.74, 4.39], [9.79, 13.66, 7.69], [1.48, 12.67, 4.77], [12.47, 0.64, 1.55], [9.63, 6.49, 3.38], [6.3, 7.73, 11.68], [13.06, 9.44, 11.37], [7.2, 12.43, 4.47], [2.6, 2.02, 0.34], [2.87, 11.65, 3.6], [0.15, 5.64, 11.57], [13.44, 3.83, 1.35], [9.74, 9.67, 2.63], [3.57, 4.48, 5.19], [8.44, 5.31, 7.71], [10.49, 4.34, 12.65], [8.2, 10.46, 10.77], [1.9, 10.37, 8.56], [6.08, 0.62, 6.95], [2.92, 8.07, 10.78], [11.3, 0.72, 13.57], [4.82, 11.17, 6.47], [8.59, 9.25, 4.28], [9.29, 13.14, 1.79]]}}, "density": {"method": "The volume that VASP's r²SCAN+rVV10 gave after the learned potential's quench.", "known_error": "It was about 4% under the measured density in 32 chalcogenide glasses and films.", "g_per_cm3": 2.61}, "thermal_conductivity": {"method": "Calculated by the harmonic theory of Allen and Feldman, in r²SCAN+rVV10 without spin, by our plane-wave PAW DFT code. That relaxed the cell's atoms again at its volume, to 0.003 eV/Å, and found its force constants by perturbation theory, at 300 eV and Γ. They were interpolated to 4×4×4 wavevectors, with the long-ranged forces of the Born charges. A mode's diffusivity sums its couplings to the others by the heat flux, and we gave that sum's delta function a Gaussian's standard deviation of 0.61 meV, which is four spacings of the lower half of the modes. The modes have Bose–Einstein statistics, and the structure is frozen at every temperature. Anharmonicity, the long free paths of sound waves, any electrons' heat and a film's interfaces are left out.", "known_error": "It usually reads low, and it failed its check on changes. For about 35 chalcogenide glasses and films at room temperature, it gave a median of about 0.75 of the measured value, and 0.6 to 1.15 for eight in ten. Most bulk selenides read about 0.7, as did Ge₂Sb₂Te₅, the best-measured film, while one laboratory's films and two Te-rich glasses mostly read high. It followed the changes among bulk Ge–Ga–Se glasses, but among like tellurides it did worse than assuming none. Other temperatures are unchecked, and many such glasses soften or crystallise below 600 K.", "at_300_k_w_per_m_k": 0.156, "along_x_y_and_z_at_300_k_w_per_m_k": [0.139, 0.147, 0.184], "by_temperature_w_per_m_k": {"100 K": 0.139, "150 K": 0.148, "200 K": 0.153, "250 K": 0.155, "300 K": 0.156, "400 K": 0.158, "500 K": 0.159, "600 K": 0.159}}, "dielectric_response": {"method": "Perturbation theory in r²SCAN+rVV10 by our DFT code, on one shifted k-point, with the ions' part from the harmonic modes at Γ. One soft mode can dominate that part in a cell.", "known_error": "These weren't checked against measurements, and defect levels in a quenched cell's gap can inflate them. In 99 chalcogenide cells the electronic constant was a median 6% above that of a method in VASP, and the static one 9%.", "electronic_dielectric_constant": 5.31, "static_dielectric_constant": 6.36, "mean_born_charges_e": {"As": 1.62, "S": -0.48}}, "run_times": ["r²SCAN+rVV10 relaxation, perturbation theory with a field and Allen–Feldman sums in our DFT code (97 atoms): 673 s on 16 vCPUs (AMD EPYC)."]}